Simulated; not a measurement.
{"formula": "V(CN2)F", "space_group": "Cmcm", "property": "band gap", "method": {"name": "HSE06, without phonons or spin–orbit coupling", "program": "dft", "known_error": "In our tests on 44 magnetic insulators of 3d metals, HSE06 missed the measured gap, mostly an edge of absorption, by 0.7 eV on average, and was usually too wide."}, "notes": ["Whether the gap is direct is judged in the zone of the magnetic cell, which is twice as large as the crystal's primitive cell and folds its bands.", "Excitations within a partly filled d shell can absorb light far below this gap.", "The remaining notes are on the crystal's structure and ground state.", "r²SCAN+rVV10 can choose the wrong magnetic order, or give one to a crystal that really has none."], "values": {"band_gap_eV": 2.76, "gap_type": "indirect", "least_direct_gap_eV": 2.92}, "structure": {"cell": {"a": 2.829, "b": 9.47, "c": 7.935}, "sites": [["V", "4c", 0, 0.3112, 0.25], ["C", "4a", 0, 0, 0], ["N", "8f", 0, 0.1067, 0.5856], ["F", "4c", 0, 0.6612, 0.25]], "relaxed_in": "r²SCAN+rVV10", "starting_structure": "a calculated one from the Alexandria database"}, "ground_state": {"method": "r²SCAN+rVV10", "program": "dft", "energy_above_hull_meV_per_atom": 245, "band_gap_eV": 0.82, "magnetic_order": "antiferromagnetic"}, "run_times": {"this_property": ["HSE06 single point with band energies (20 atoms, 40 k-points, bands at 6 k-points, spin-polarised): 39 s on 16 vCPUs (AMD EPYC)."]}}